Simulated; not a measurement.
{"material": "amorphous Si₅₀Ge₃₃Mg₁₇ oxide", "family": "silicate glasses and oxynitrides", "design": {"base": "Si", "second": "Mg", "second_percent": 17, "third": "Ge", "third_percent": 33, "fourth": null, "fourth_percent": 0, "nitrogen": 0}, "nominal_atomic_percent": {"Ge": 11.66, "Mg": 6.01, "O": 64.66, "Si": 17.67}, "method": "One cell of this glass, which learned potentials quenched from the melt and DFT then relaxed. One cell's values scatter about the glass's. Springs kept the hot anions from pairing. So fast a quench leaves more disorder than a real glass has, and the composition may really crystallise or unmix. VASP then calculated the cells in r²SCAN+rVV10 at one k-point, without spin. A cell counts as relaxed if no force is over 0.15 eV/Å. A learned potential proposes how the ions follow a strain or a field, and directions in which it slides are pinned. That can leave one cell's modulus a fifth too high. The moduli are Voigt's averages, an upper bound. Neighbours are counted within 1.32 times the cation's usual distance to its three nearest anions, and their means are over the cations. The mean bond length averages each kind of bond's median. The formation energy is from the elements' crystals and molecules, whose runs had their own cutoff and k-meshes, with no correction. The electrons' responses are plain r²SCAN's. The spectrum is of independent electrons on a finer mesh, with the empty bands raised by HSE06's shift. Tauc's line is fitted where α is 30,000 to 200,000 per cm, and no gap is given where it ends well below the cells' lowest transitions. The index is at 633 nm, from ε∞ in a finite field, with that spectrum's dispersion.", "check_against_measurements": {"summary": "Against measurements on dense films and bulk glasses of oxides and oxynitrides, this method's mean error, and its root-mean-square error in a change, were: density 1% low and 5% (45 cases); Young's modulus 18% low and 21% (29 cases); index 1% high and 3% (34 cases); dielectric constant κ 3% low and 37% (76 cases); Tauc gap 13% low and 23% (31 cases, and 1 with no value). Over amorphous materials of all sorts, they were 1% high and 2% for 50 bond lengths, and 1% high and 13% for 53 coordination numbers. No formation energy or thermal conductivity was compared.", "properties": {"density": {"bar": "met", "least_change_taken_as_resolved": "12%"}, "Young's modulus": {"bar": "missed, with an error in a change of 21% (23% among films), against a bar of 11% and 64% for predicting no change", "least_change_taken_as_resolved": "26%"}, "refractive index": {"bar": "missed, with an error in a change of 4.1% among films, against a bar of 3.5% and 19% for predicting no change", "least_change_taken_as_resolved": "7%"}, "dielectric constant κ": {"bar": "missed, with an error in a change of 37% (45% among films), against a bar of 15% and 90% for predicting no change", "least_change_taken_as_resolved": "45%"}, "Tauc gap": {"bar": "missed, with an error in a change of 23%, against a bar of 9% and 39% for predicting no change", "least_change_taken_as_resolved": "26%"}, "mean bond length": {"bar": "missed, with an error in a change of 2.7% among films, against a bar of 2% and 22% for predicting no change", "least_change_taken_as_resolved": "4%"}, "mean coordination number": {"bar": "missed, with an error in a change of 13% (15% among films), against a bar of 10% and 69% for predicting no change", "least_change_taken_as_resolved": "17%"}}}, "atoms_in_the_cell": {"Ge": 11, "Mg": 6, "O": 64, "Si": 18}, "density_g_per_cm3": 2.926, "youngs_modulus_gpa": 61.031, "mean_coordination": 4.229, "mean_bond_length_angstrom": 1.749, "formation_energy_ev_per_atom": -2.544, "static_dielectric_constant": 5.964, "refractive_index": 1.565, "tauc_gap_ev": 4.927, "bulk_modulus_gpa": 43.404, "shear_modulus_gpa": 24.11, "electronic_dielectric_constant": 2.412, "hse06_gap_between_levels_at_gamma_ev": 4.466, "failures": [], "structure_from_the_learned_potential": {"cubic_cell_side_angstrom": 11.252, "positions_angstrom": {"Ge": [[2.07, 5.957, 6.358], [9.908, 8.304, 1.355], [9.82, 0.685, 10.72], [2.483, 6.642, 1.17], [4.059, 5.917, 8.974], [5.614, 9.614, 5.112], [2.735, 8.048, 3.95], [5.252, 1.142, 0.339], [8.144, 5.548, 8.079], [6.103, 8.042, 8.385], [7.1, 8.669, 2.61]], "Mg": [[4.845, 6.725, 5.816], [1.31, 3.563, 0.779], [5.295, 4.778, 0.691], [10.948, 5.811, 10.668], [4.607, 1.302, 5.149], [5.17, 7.749, 0.208]], "O": [[5.978, 4.598, 2.62], [6.276, 5.908, 4.966], [5.584, 9.158, 1.772], [7.4, 2.522, 3.43], [9.179, 6.484, 7.095], [4.228, 0.162, 1.354], [10.7, 3.938, 0.024], [1.869, 4.232, 6.585], [8.359, 10.263, 6.696], [0.665, 10.789, 2.909], [3.993, 5.707, 7.277], [10.493, 8.657, 7.034], [2.805, 3.303, 8.833], [8.822, 10.726, 9.952], [8.374, 4.971, 3.637], [1.357, 8.897, 4.668], [1.249, 1.832, 7.436], [10.407, 11.177, 0.906], [7.727, 1.609, 6.454], [7.099, 6.95, 2.607], [2.163, 7.541, 7.318], [8.362, 9.147, 1.486], [6.839, 9.061, 9.604], [4.75, 2.415, 3.661], [11.201, 8.491, 0.186], [7.923, 4.027, 7.31], [9.415, 6.727, 0.626], [4.919, 10.821, 3.859], [4.62, 1.82, 10.118], [3.209, 3.531, 0.29], [0.06, 6.828, 8.744], [10.618, 8.413, 2.926], [6.774, 0.197, 8.473], [6.652, 6.415, 11.237], [2.433, 6.29, 9.578], [3.679, 2.154, 6.529], [2.643, 8.22, 0.335], [1.977, 6.969, 2.783], [4.168, 6.289, 1.014], [8.81, 5.622, 9.724], [10.294, 10.13, 4.874], [2.993, 6.482, 4.984], [9.713, 3.1, 2.37], [5.728, 8.517, 6.768], [6.63, 6.381, 8.162], [4.419, 8.374, 4.71], [8.154, 4.409, 0.683], [3.108, 9.338, 2.677], [9.366, 3.084, 5.112], [7.129, 9.268, 4.243], [6.474, 11.244, 11.094], [8.849, 2.027, 0.004], [1.033, 1.795, 1.432], [5.885, 11.112, 6.067], [5.861, 2.558, 1.199], [9.957, 2.472, 7.627], [4.813, 4.569, 9.867], [1.234, 5.604, 0.617], [1.521, 8.956, 9.47], [11.074, 1.133, 9.591], [0.307, 6.283, 6.104], [1.588, 10.644, 0.381], [10.709, 11.234, 7.243], [4.729, 7.549, 9.424]], "Si": [[1.424, 9.159, 11.093], [6.899, 5.648, 3.569], [10.669, 7.065, 7.176], [2.494, 2.873, 7.261], [1.611, 7.486, 8.809], [0.144, 9.566, 3.821], [0.682, 0.279, 1.456], [9.419, 3.35, 0.77], [7.223, 10.655, 9.798], [4.403, 10.215, 2.429], [8.755, 3.406, 3.642], [5.943, 2.94, 2.831], [11.09, 1.36, 7.976], [8.778, 2.833, 6.603], [8.133, 5.872, 11.235], [3.773, 3.224, 10.098], [7.245, 0.164, 6.933], [9.972, 10.062, 6.45]]}}, "structure_relaxed_by_dft": {"cubic_cell_side_angstrom": 11.198, "positions_angstrom": {"Ge": [[2.046, 5.885, 6.303], [9.868, 8.331, 1.312], [9.783, 0.662, 10.708], [2.456, 6.585, 1.162], [4.042, 5.868, 8.917], [5.583, 9.546, 5.102], [2.689, 8.004, 3.927], [5.245, 1.154, 0.346], [8.073, 5.513, 8.025], [6.059, 8.004, 8.347], [7.075, 8.651, 2.582]], "Mg": [[4.796, 6.671, 5.765], [1.267, 3.55, 0.742], [5.344, 4.776, 0.694], [10.867, 5.806, 10.577], [4.583, 1.263, 5.101], [5.051, 7.72, 0.22]], "O": [[5.993, 4.602, 2.639], [6.302, 5.943, 4.971], [5.53, 9.104, 1.767], [7.402, 2.525, 3.431], [9.091, 6.48, 7.05], [4.2, 0.181, 1.348], [10.617, 3.926, 11.161], [1.84, 4.156, 6.514], [8.282, 10.155, 6.698], [0.692, 10.76, 2.926], [3.956, 5.638, 7.217], [10.459, 8.616, 6.985], [2.804, 3.306, 8.774], [8.805, 10.657, 9.903], [8.391, 4.973, 3.655], [1.322, 8.852, 4.677], [1.273, 1.765, 7.43], [10.365, 11.036, 0.923], [7.76, 1.562, 6.424], [7.125, 6.929, 2.574], [2.151, 7.493, 7.239], [8.303, 9.159, 1.426], [6.824, 9.012, 9.555], [4.743, 2.404, 3.638], [0.013, 8.423, 0.179], [7.87, 3.981, 7.268], [9.363, 6.742, 0.601], [4.887, 10.765, 3.849], [4.618, 1.806, 10.056], [3.164, 3.476, 0.292], [0.048, 6.804, 8.691], [10.523, 8.427, 2.911], [6.739, 0.215, 8.457], [6.588, 6.415, 11.181], [2.408, 6.24, 9.506], [3.691, 2.111, 6.504], [2.703, 8.169, 0.309], [1.885, 6.975, 2.74], [4.142, 6.217, 1.059], [8.75, 5.612, 9.666], [10.226, 10.139, 4.867], [2.958, 6.407, 4.915], [9.7, 3.115, 2.35], [5.679, 8.478, 6.73], [6.548, 6.327, 8.125], [4.375, 8.318, 4.68], [8.097, 4.413, 0.68], [3.055, 9.31, 2.664], [9.384, 3.067, 5.104], [7.105, 9.227, 4.225], [6.47, 11.19, 11.075], [8.791, 1.991, 0.046], [0.955, 1.793, 1.39], [5.846, 11.062, 6.049], [5.86, 2.582, 1.192], [9.948, 2.5, 7.641], [4.802, 4.543, 9.842], [1.201, 5.571, 0.578], [1.553, 8.92, 9.399], [11.048, 1.13, 9.599], [0.279, 6.205, 6.069], [1.614, 10.595, 0.384], [10.596, 11.188, 7.264], [4.673, 7.521, 9.37]], "Si": [[1.474, 9.112, 11.023], [6.92, 5.655, 3.574], [10.597, 7.022, 7.125], [2.493, 2.828, 7.219], [1.609, 7.448, 8.733], [0.127, 9.545, 3.825], [0.69, 0.262, 1.46], [9.36, 3.348, 0.758], [7.203, 10.6, 9.769], [4.36, 10.172, 2.417], [8.764, 3.405, 3.642], [5.946, 2.946, 2.831], [11.049, 1.35, 7.984], [8.776, 2.809, 6.587], [8.077, 5.884, 11.179], [3.754, 3.201, 10.052], [7.204, 0.151, 6.915], [9.897, 10.015, 6.438]]}}, "run_times": ["melt and quench on the learned potential PET-MAD-S 1.6 (with VASP's single points, to correct its pressure), 6 runs (99 to 102 atoms): 3,163 to 7,877 s each on 4 vCPUs (AMD EPYC, Intel Xeon).", "r²SCAN+rVV10 relaxation in VASP, 6 runs (99 to 102 atoms): 500 to 1,490 s each on 16 vCPUs (AMD EPYC, Intel Xeon).", "r²SCAN response to a field in VASP, 4 runs (99 to 102 atoms): 1,057 to 1,575 s each on 16 vCPUs (AMD EPYC, Intel Xeon).", "r²SCAN response to a field in VASP (again, by damped steps, as the Born charges had missed their sum rule), 3 runs (102 atoms): 1,333 to 1,842 s each on 16 vCPUs (AMD EPYC).", "r²SCAN+rVV10 force constants in VASP, 4 runs (99 to 102 atoms): 753 to 1,124 s each on 16 vCPUs (AMD EPYC, Intel Xeon).", "r²SCAN+rVV10 elastic constants in VASP, 6 runs (99 to 102 atoms): 1,227 to 3,264 s each on 16 vCPUs (AMD EPYC, Intel Xeon).", "HSE06 levels in VASP, 4 runs (99 to 102 atoms): 122 to 194 s each on 16 vCPUs (AMD EPYC, Intel Xeon).", "r²SCAN optical spectrum in VASP, 4 runs (99 to 102 atoms): 383 to 759 s each on 16 vCPUs (AMD EPYC)."]}